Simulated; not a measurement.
{"formula": "MoFeGe", "space_group": "F-43m", "property": "effective masses", "method": {"name": "r²SCAN without spin–orbit coupling or phonons, as the bare bands' conductivity masses, averaged over each edge's carriers at 300 K", "program": "The DFT code and BoltzTraP2 26.3.1", "known_error": "Our tests don't cover masses that fail their checks, or that are from a gap under 0.1 eV."}, "notes": ["Carrier masses, by BoltzTraP2 on the DFT code's bands in r²SCAN without spin–orbit coupling, whose gap is 0.05 eV. They are averaged over the carriers in all of a band edge's valleys at 300 K, with one relaxation time. The figures in these notes are only a guide, and aren't given as values.", "The remaining notes are on the crystal's structure and ground state.", "r²SCAN puts the magnetic metals Cr, Fe and Co too low in energy beside many of their compounds, so one that has been made can seem unstable, most of all where that element is among its competing phases.", "In an intermetallic compound, boride, carbide or silicide of a transition metal, the gap in r²SCAN can be too wide as well as too narrow."], "caution": "Some of these results are doubtful; see the notes after them.", "structure": {"cell": {"a": 5.581}, "sites": [["Mo", "4a", 0, 0, 0], ["Fe", "4c", 0.25, 0.25, 0.25], ["Ge", "4b", 0.5, 0.5, 0.5]], "relaxed_in": "r²SCAN", "starting_structure": "a calculated one from the Alexandria database"}, "values": {"electron_mass_mₑ": null, "hole_mass_mₑ": null}, "ground_state": {"method": "r²SCAN", "program": "dft", "energy_above_hull_meV_per_atom": 70, "magnetic_order": "none"}, "notes_on_the_results": {"notes": ["Electrons, whose edge lies at X: 0.17 mₑ in all directions. Their density-of-states mass, with all bands and valleys, is 0.35 mₑ. At the edge's own wavevector, the next band lies 1.42 eV higher. Among the states within 0.1 eV of the edge, that vertical distance falls to about 1.32 eV.", "Holes, whose edge lies at L: 0.99 mₑ in all directions. Their density-of-states mass, with all bands and valleys, is 4.46 mₑ. Two bands meet at the edge.", "With a gap under 0.1 eV the masses are unsure, since a slight error in the levels could close it, or change a light mass greatly."]}, "run_times": {"this_property": ["r²SCAN single point with band energies, 6 runs (3 atoms, 8×8×8 k-mesh): from 6 s (bands at 56 k-points) to 10 s (bands at 320 k-points) on 4 vCPUs (AMD EPYC), summing to 48 s.", "BoltzTraP2, band interpolation and Boltzmann transport (3 atoms, 3 bands, 630 irreducible k-points): 60 s on 4 vCPUs (Intel Xeon).", "Together these used 7.2 vCPU-minutes."]}}